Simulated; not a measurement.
{"title": "A matched pair for the selective deposition of SiO₂: Si(NCO)₄, with SiMe₃(NMe₂) as the inhibitor, on Mo(110) and on SiO₂", "precursor": "Si(NCO)₄ [tetrakis(isocyanato)silane]", "inhibitor": "SiMe₃(NMe₂) [(dimethylamino)trimethylsilane]", "co-reactant": "H₂O [water]", "series": ["Selective deposition: Si(NCO)₄ [tetrakis(isocyanato)silane], after SiMe₃(NMe₂) [(dimethylamino)trimethylsilane], on two surfaces. The first is each member in turn, and the second is amorphous SiO₂ with 4.1 OH per nm²", "Selective deposition: each precursor, after SiMe₃(NMe₂) [(dimethylamino)trimethylsilane], on two surfaces. The first is bare Mo(110), and the second is amorphous SiO₂ with 4.1 OH per nm²"], "method": "Plane-wave PAW DFT, on periodic slabs. Learned potentials quenched any glass and proposed the poses and paths, and r²SCAN+rVV10 refined the lowest, so it gives the structures, bond lengths and charges. The other functionals' energies are single points on those structures, with hybrids only where the slab has a gap. A lower pose or path may exist, and only a few sorts of first reaction were searched. On a layer those were up to three sorts at what is left of the surface, and one attack on the inhibitor.", "known_errors": "Such calculations failed our test of whether they predict a measured selectivity. A kinetic rule, which we fixed beforehand, turned their energies into a call of growth on one surface, on the other, or with no selectivity. It was right for 22 of 50 published cases (44%), where always saying “no selectivity” is right for 25. Of the 25 selective cases it got 6 and had 3 backwards, and it called 9 of the other 25 selective. Where all the functionals agreed it was right for 19 of 38. On 24 further cases it got 11, as does that same guess. This tests the slabs, the energies and that rule together, and says nothing of any one energy's accuracy. The simpler comparisons of rates that are given here weren't tested themselves, and neither they nor the methods' agreement should be read as a forecast of whether or where a film grows. Each surface is one small, ideal patch, which is taken to stay as it is. A rate is that of the most reactive site that was found, however scarce, so a face with few such sites can seem as reactive as one with many. Steps, grain boundaries, dirt, later reactions, the precursor's decomposition in the gas and the growth of nuclei are left out, so a ratio of first steps' rates isn't a film's selectivity. This method's transition states missed our check against measurements: r²SCAN+rVV10 put 18 of 19, mostly of small molecules on silicon and metals, lower against the gas than experiments do, and was off by 0.38 eV on average (76% of their mean size, or 3.7 decades in a rate at 250 °C), and rev-vdW-DF2 by 0.30 eV (59%). A second check judged r²SCAN+rVV10's mean errors by pass marks that we fixed beforehand. Its measurements are mostly of small molecules, and its desorptions mostly of weakly bound ones, near 200 K. The 55 free-energy barriers to desorption from metals were 22% off, mostly too high, which passes, but is no better than guessing one value for all (rev-vdW-DF2 was 30% off, mostly too low, and misses). Without Au and Ag r²SCAN+rVV10's error is 32%, which would miss. The 31 on bare oxides and graphite were 18% off, which passes (rev-vdW-DF2 was 29% off, and misses). The 20 prefactors of desorption were 1.5 decades off, mostly too high, which only just passes, but is no better than guessing one value for all. The 16 free-energy barriers to a first reaction on metals were 26% off, mostly too low, which misses (rev-vdW-DF2 was 26% off, mostly too low, and misses). The 14 free-energy barriers to a layer's decomposition on metals were 51% off, mostly too high, which misses, and is no better than guessing one value for all (rev-vdW-DF2 was 50% off, and misses). The worst was four times too high, in a perfect layer that left its fragments no free site, and 3 more layers gave no value. The 10 chances that a precursor reacts at a collision were 4.2 decades off, too high in 8, which misses, and is no better than guessing one value for all (rev-vdW-DF2 was 4.0 decades off, too high in 8, and misses). About half of those references are our estimates from the dose that saturates a face, whereas the calculation is for its best site. The 12 chances that H₂ or CH₄ reacts at a collision with a metal were 1.6 decades off, too high in 12, which passes (rev-vdW-DF2 was 1.0 decades off, too high in 10, and passes). The 43 full layers' densities were 27% off, which misses. On metals the outcome was right for 42 of 43 molecules that react on heating, and 18 of 27 that leave whole, which misses. Another 5 of its slowest cases hadn't ended. No rate was checked for a precursor of Mo, Ru or Hf, on a native oxide, or for any precursor on a layer. The SiO₂ slab isn't in its lowest form. The values here count from the slab as it was prepared, unless they say otherwise.", "definitions": "Energies are electronic ones, in eV, with no zero-point term. A binding energy, a top and a reaction energy count from the surface and the molecule apart, and are negative where they lie lower. A reaction's top is its highest saddle, or what stands in for one, and its products may lie higher still. Its barrier is that top above the whole molecule's bound state, as it's given. No barrier was searched between that state and the gas or a path's start, so the desorption barrier is taken as the binding's size. A reaction's values are those of the site where its path was followed, and its product may lie lower at another. A table of the fastest reaction's rates takes each method's own fastest at each temperature. But on a layer each reaction's way in from the gas was followed too, and gives the top where it's the harder step. A layer's loss counts from the intact layer, with any co-reactant apart. It's that of one of the better-held molecules, so a weaker one may go sooner, and the last ones later. A method that has no value for it is given r²SCAN+rVV10's in the fates. Those and the uptakes are a freshly dosed layer's, before any co-reactant. A star marks what is bound to the surface, and ·H a molecule or ligand that has taken up a hydrogen.", "rates": {"about": "Rates are by transition-state theory, from each named method's energies on r²SCAN+rVV10's structures, with a value for each temperature. The spread is the range of the methods' logarithms. rev-vdW-DF2 and optB88-vdW are close kin, so their agreement shows little. Gases are ideal, with their translation, rigid rotation, symmetry number and spin. Calculated vibrations are r²SCAN+rVV10's harmonic ones, of the whole molecule and of the surface's light atoms that it engages. A small imaginary one counts as real, and any under 50 cm⁻¹ is raised to that. Estimated vibrations come from a rule of ours, which turns a gas's rigid motions into soft vibrations and is fitted to calculated ones, so their prefactors are only typical ones. On 919 calculated states, most of them outside that fit, it misses the free energy's thermal part by 12% on average (about 13-fold in a rate at 280 °C), and by far more with bulky ligands, so it's shifted to match a like calculated state where there is one. For a bulky precursor that is bonded or reacting on an insulator's layer, that shift instead comes from fits of ours to how tightly its structure is held, made on about 4,000 calculated states. With each face left out in turn, they miss those states' thermal part by 5% on average (about threefold in a rate at 250 °C). They're less sure in the most crowded states, and at a top that is no saddle. On a conductor's layer the same fits are used, and are less sure, since they were made on insulators. They're corrected there by half of their mean miss on the clean face, for that precursor or else for others. Every site is taken to cover 0.2 nm², to match the calculated one, to ignore its neighbours and to trap each molecule that strikes it while it's empty. Desorption follows from that by detailed balance. “At once” marks a constant over kT/h, about 10¹³ s⁻¹, where this theory fails and no spread is given. A reaction's rate is how fast an unreacted site is converted for good, if that were its only reaction. A product can fall back until its by-product leaves, or until a further step uses it up, which is assumed to take a second. Only the time that a site spends unreacted is counted, unless a reaction's note says otherwise, so a rate can exceed that step's. A layer's group that leaves as a molecule counts as lost only once it's in the gas. An H atom that splits off an arriving molecule on a metal is assumed not to return. The rate includes the wait for a molecule, so it can't exceed the collisions, and methods that all reach that limit may still differ on the barrier. Tunnelling, other conformers and a weakly bound molecule's free gliding are left out, so the spread isn't the whole error. These are single steps on an ideal face, and not rates of growth.", "celsius": [150, 250, 350], "pressures_Pa": {"precursor": 10, "inhibitor": 100, "co-reactant": 100}}, "surfaces": {"Mo(110)": {"is": "bare Mo(110)", "work_function_eV": {"r²SCAN+rVV10": 4.74}}, "SiO₂": {"is": "amorphous SiO₂ with 4.1 OH per nm²", "note": "This is one patch of 1.5 nm² of one glass, whose sites differ from each other and from other patches'. It has strained small rings, and hollows about 5 Å deep.", "its_form_here": "These are the values of another form of the surface, 0.02 eV below the prepared one in r²SCAN+rVV10, to which it relaxed once a molecule was taken off.", "slab's_band_edges_from_the_vacuum_eV": {"r²SCAN+rVV10": {"highest_filled": -7.92, "lowest_empty": -1.73}, "HSE06-D3(BJ)": {"highest_filled": -8.87, "lowest_empty": -1.55}}}}, "precursor_on_the_clean_surfaces": {"Mo(110)": {"cell": "1.12 nm², 64 atoms before the gas, 3×3 k-points and 540 eV", "whole_molecule": {"held_by": "9 bonds between its C and the face's Mo, 5 bonds between its N and the face's Mo and 4 bonds between its O and the face's Mo", "shortest_distances_Å": {"its C to the face's Mo": 2.13, "its N to the face's Mo": 2.18, "its O to the face's Mo": 2.17}, "its_most_stretched_bond": "O–C, by 18%", "bader_charge_of_the_bound_molecule_e": -3.7, "binding_energy_eV": {"r²SCAN+rVV10": -5.17, "rev-vdW-DF2": -4.67, "optB88-vdW": -4.41, "spread": "0.76 eV (15%)"}, "vibrations": "calculated", "desorption": {"log10_prefactor_per_second_at_250_C": 24.3, "log10_rate_constant_per_second": {"r²SCAN+rVV10": [-38.8, -26.7, -18.6], "rev-vdW-DF2": [-32.8, -21.9, -14.5], "optB88-vdW": [-29.8, -19.4, -12.4], "spread": [9.0, 7.3, 6.2]}}}, "fastest_reaction_by_r²SCAN+rVV10_at_250_C": {"equation": "Si(NCO)₄ → Si(NCO)₃* + NCO*", "doubts": ["Some of these results are doubtful; see the notes after them."], "sort": "scission of its Si–NCO bond", "lengths_at_its_top_Å": {"Si–N, parting": 2.68}, "bader_charge_of_the_gas's_atoms_at_its_end_e": -4.13, "vibrations": "calculated", "log10_prefactor_per_second_at_250_C": 13.6, "notes_on_the_results": {"doubts": ["By r²SCAN+rVV10 at 250 °C its product mostly falls back, so its rate rests on the assumed further step, and would be higher if that is quicker, as when its parts move apart on the metal or one of them desorbs."]}}}, "SiO₂": {"cell": "1.45 nm², 101 atoms before the gas, 1×1 k-points and 540 eV", "whole_molecule": {"held_by": "2 hydrogen bonds between its O and the face's H", "shortest_distances_Å": {"its O to the face's H": 1.94}, "bader_charge_of_the_bound_molecule_e": 0.0, "binding_energy_eV": {"r²SCAN+rVV10": -1.14, "rev-vdW-DF2": -0.95, "optB88-vdW": -1.31, "HSE06-D3(BJ)": -1.2, "ωB97M-V": -1.2, "spread": "0.36 eV (32%)"}, "vibrations": "calculated", "desorption": {"log10_prefactor_per_second_at_250_C": 19.9, "log10_rate_constant_per_second": {"r²SCAN+rVV10": [7.5, 9.9, 11.5], "rev-vdW-DF2": [9.8, 11.8, 13.1], "optB88-vdW": [5.5, 8.2, 10.1], "HSE06-D3(BJ)": [6.9, 9.4, 11.0], "ωB97M-V": [6.9, 9.4, 11.0], "spread": [4.3, 3.6, 3.0]}}}, "fastest_reaction_by_r²SCAN+rVV10_at_250_C": {"equation": "O–H* + Si(NCO)₄ → O–Si(NCO)₃* + HNCO", "sort": "exchange of its NCO with the face's O–H", "lengths_at_its_top_Å": {"O–H, parting": 1.14, "Si–N, parting": 1.82, "H–N, forming": 1.34, "Si–O, forming": 1.8}, "reaction_energy_with_the_by_product_in_the_gas_eV": {"r²SCAN+rVV10": -0.47, "rev-vdW-DF2": -0.39, "optB88-vdW": -0.56, "HSE06-D3(BJ)": -0.48, "ωB97M-V": -0.51, "spread": "0.17 eV (36%)"}, "desorption_barrier_of_the_by_product_eV": {"r²SCAN+rVV10": 0.59, "rev-vdW-DF2": 0.52, "optB88-vdW": 0.6, "HSE06-D3(BJ)": 0.58, "ωB97M-V": 0.55, "spread": "0.08 eV (14%)"}, "vibrations": "calculated", "log10_prefactor_per_second_at_250_C": 12.1}}}, "inhibitor_on_the_clean_surfaces": {"Mo(110)": {"cell": "1.12 nm², 64 atoms before the gas, 3×3 k-points and 510 eV", "whole_molecule": {"held_by": "1 bond between its N and the face's Mo", "shortest_distances_Å": {"its N to the face's Mo": 2.45}, "its_most_stretched_bond": "Si–N, by 5%", "bader_charge_of_the_bound_molecule_e": -0.12, "binding_energy_eV": {"r²SCAN+rVV10": -1.33, "rev-vdW-DF2": -1.1, "optB88-vdW": -1.15, "spread": "0.23 eV (17%)"}, "vibrations": "calculated", "desorption": {"log10_prefactor_per_second_at_250_C": 18.6, "log10_rate_constant_per_second": {"r²SCAN+rVV10": [3.2, 6.1, 8.1], "rev-vdW-DF2": [5.9, 8.4, 10.0], "optB88-vdW": [5.3, 7.9, 9.6], "spread": [2.7, 2.3, 1.9]}}}, "fastest_reaction_by_r²SCAN+rVV10_at_250_C": {"equation": "SiMe₃(NMe₂) → C₅H₁₄NSi* + H*, by C–H scission", "doubts": ["Some of these results are doubtful; see the notes after them."], "sort": "scission of one of its C–H bonds", "lengths_at_its_top_Å": {"C–H, parting": 1.43}, "bader_charge_of_the_gas's_atoms_at_its_end_e": -1.11, "vibrations": "calculated", "log10_prefactor_per_second_at_250_C": 12.0, "notes_on_the_results": {"doubts": ["Its reaction energy is that of a lower form of the product, to which no way was calculated."]}}, "other_reactions": [{"equation": "SiMe₃(NMe₂) → SiC₄H₁₂N* + CH₃*", "doubts": ["Some of these results are doubtful; see the notes after them."], "notes_on_the_results": {"doubts": ["Its reaction energy is that of a lower form of the product, to which no way was calculated."]}}, {"equation": "SiMe₃(NMe₂) → SiMe₃* + NMe₂*", "doubts": ["Some of these results are doubtful; see the notes after them."], "notes_on_the_results": {"doubts": ["No path was found.", "On its path the molecule comes near its periodic image, so the values include that contact."]}}]}, "SiO₂": {"cell": "1.45 nm², 101 atoms before the gas, 1×1 k-points and 540 eV", "whole_molecule": {"held_by": "1 hydrogen bond between its N and the face's H", "shortest_distances_Å": {"its N to the face's H": 1.61}, "its_most_stretched_bond": "Si–N, by 3%", "bader_charge_of_the_bound_molecule_e": 0.12, "binding_energy_eV": {"r²SCAN+rVV10": -1.08, "rev-vdW-DF2": -1.06, "optB88-vdW": -1.3, "HSE06-D3(BJ)": -1.18, "ωB97M-V": -1.06, "spread": "0.24 eV (22%)"}, "vibrations": "calculated", "desorption": {"log10_prefactor_per_second_at_250_C": 18.4, "log10_rate_constant_per_second": {"r²SCAN+rVV10": [6.5, 8.8, 10.3], "rev-vdW-DF2": [6.8, 9.0, 10.5], "optB88-vdW": [4.0, 6.7, 8.6], "HSE06-D3(BJ)": [5.4, 7.9, 9.6], "ωB97M-V": [6.9, 9.1, 10.6], "spread": [2.9, 2.4, 2.0]}}}, "fastest_reaction_by_r²SCAN+rVV10_at_250_C": {"equation": "O–H* + SiMe₃(NMe₂) → O–SiMe₃* + HNMe₂", "doubts": ["Some of these results are doubtful; see the notes after them."], "sort": "exchange of its NMe₂ with the face's O–H", "lengths_at_its_top_Å": {"O–H, parting": 2.16, "H–N, forming": 1.02, "Si–O, forming": 1.93}, "reaction_energy_with_the_by_product_in_the_gas_eV": {"r²SCAN+rVV10": -0.99, "rev-vdW-DF2": -0.92, "optB88-vdW": -1.02, "HSE06-D3(BJ)": -1.01, "ωB97M-V": -1.0, "spread": "0.10 eV (10%)"}, "desorption_barrier_of_the_by_product_eV": {"r²SCAN+rVV10": 0.51, "rev-vdW-DF2": 0.47, "optB88-vdW": 0.66, "HSE06-D3(BJ)": 0.54, "ωB97M-V": 0.54, "spread": "0.19 eV (37%)"}, "vibrations": "calculated", "log10_prefactor_per_second_at_250_C": 12.1, "notes_on_the_results": {"doubts": ["An approximate top stands in for its transition state, so its rate is rough.", "Its top is a saddle that a separate search of ours found, and wasn't converged again here."]}}}}, "inhibitor_layers": {"Mo(110)": {"form": "a layer of SiC₅H₁₄N from SiMe₃(NMe₂), held by C–Mo and N–Mo bonds (SiMe₃(NMe₂) → SiC₅H₁₄N* + ½ H₂)", "molecules_in_the_cell": 3, "molecules_per_nm2": 2.0, "height_Å": 5.5, "bonds_to_the_face": {"C–Mo": {"for_each_molecule": 2.3, "mean_Å": 2.36}, "N–Mo": {"for_each_molecule": 1.0, "mean_Å": 2.44}}, "share_of_the_face_hidden_from_above": 0.82, "widest_opening_from_above_Å": 1.9, "widest_opening_with_one_missing_Å": 7.2, "energy_of_adding_the_first_eV": {"r²SCAN+rVV10": -1.64, "rev-vdW-DF2": -1.46, "optB88-vdW": -1.42, "spread": "0.22 eV (13%)"}, "loss_by_heat": {"equation": "C₅H₁₄NSi* → CH₂* + C₄H₁₂NSi*", "doubts": ["Only the scission of one of each molecule's Si–C bonds was searched. Its other bonds may part far sooner.", "Some of these results are doubtful; see the notes after them."], "vibrations": "calculated and estimated", "log10_rate_of_crossing_its_top_per_molecule_per_second": {"r²SCAN+rVV10": [9.5, 10.1, 10.5], "rev-vdW-DF2": [9.8, 10.3, 10.7], "optB88-vdW": [8.6, 9.4, 9.9], "spread": [1.2, 0.9, 0.8]}, "notes_on_the_results": {"doubts": ["By r²SCAN+rVV10 at 250 °C its product mostly falls back, so its rate of crossing is an upper limit on its decomposing by this path.", "In C₅H₁₄NSi* → CH₂* + C₄H₁₂NSi* nothing was followed to the gas. Its products lie where the path ended, which may be far above their lowest places. So the molecule may decompose nearly as fast as it crosses that top."]}}, "loss_by_H₂O": {"equation": "C₅H₁₄NSi* + H₂O → SiMe₃(NMe₂) + OH*", "doubts": ["Some of these results are doubtful; see the notes after them."], "reaction_energy_with_the_by_product_in_the_gas_eV": {"r²SCAN+rVV10": 0.45, "rev-vdW-DF2": 0.39, "optB88-vdW": 0.39, "spread": "0.06 eV (13%)"}, "the_same_with_the_product_settled_to_a_lower_form_which_the_rates_do_not_use_eV": {"r²SCAN+rVV10": -0.12, "rev-vdW-DF2": -0.11, "optB88-vdW": -0.07, "spread": "0.05 eV (42%)"}, "vibrations": "calculated", "log10_rate_per_molecule_per_second": {"r²SCAN+rVV10": [1.1, 1.3, 1.6], "rev-vdW-DF2": [0.4, 0.8, 1.1], "optB88-vdW": [1.3, 1.5, 1.7], "spread": [0.9, 0.7, 0.6]}, "notes_on_the_results": {"doubts": ["This is of H₂O's binding. The face has rearranged under the bound molecule, in that 1 of its Mo–H and 1 of its Mo–C bonds parted. The binding includes that, and no barrier to it was searched for.", "The layer is crowded, in that its weakest molecule gains 0.4 eV less than a lone one in r²SCAN+rVV10. Any one molecule's loss can relieve that, so a fast loss may only thin the layer."]}}}, "SiO₂": {"form": "a layer of SiC₃H₉ from SiMe₃(NMe₂), held by Si–O bonds, in place of some of the face's H (SiMe₃(NMe₂) + H* → SiC₃H₉* + C₂H₇N)", "molecules_in_the_cell": 4, "molecules_per_nm2": 2.8, "height_Å": 3.1, "bonds_to_the_face": {"Si–O": {"for_each_molecule": 1.0, "mean_Å": 1.67}}, "share_of_the_face_hidden_from_above": 0.79, "widest_opening_from_above_Å": 3.2, "widest_opening_with_one_missing_Å": 5.1, "face's_protons_left_in_the_cell": {"O–H": 2}, "energy_of_adding_the_first_eV": {"r²SCAN+rVV10": -1.06, "rev-vdW-DF2": -0.97, "optB88-vdW": -1.11, "HSE06-D3(BJ)": -1.12, "ωB97M-V": -1.06, "spread": "0.15 eV (14%)"}, "loss_by_heat": {"equation": "C₃H₉OSi* + H* → C₃H₁₀OSi", "doubts": ["Some of these results are doubtful; see the notes after them."], "reaction_energy_with_the_by_product_in_the_gas_eV": {"r²SCAN+rVV10": 2.16, "rev-vdW-DF2": 1.95, "optB88-vdW": 2.21, "HSE06-D3(BJ)": 2.31, "ωB97M-V": 2.17, "spread": "0.36 eV (17%)"}, "vibrations": "calculated and estimated", "log10_rate_per_molecule_per_second": {"r²SCAN+rVV10": [-5.6, -1.4, 1.1], "rev-vdW-DF2": [-3.7, -0.4, 1.9], "optB88-vdW": [-6.0, -1.5, 1.2], "HSE06-D3(BJ)": [-7.2, -2.5, 0.2], "ωB97M-V": [-5.7, -1.7, 0.8], "spread": [3.5, 2.1, 1.7]}, "notes_on_the_results": {"doubts": ["Its top has no imaginary vibration among the atoms that were moved, so it's very flat, or needs more of the face to move.", "A path with a saddle 0.28 eV lower was passed over, for its poorer product or its other stages.", "The step C₃H₉OSi* + H* → C₃H₁₀OSi uses up a cell's 2 remaining acidic H, so by itself it can take at most 2 of its 4 molecules, and only thins the layer.", "The layer is crowded, in that its weakest molecule gains 0.4 eV less than a lone one in r²SCAN+rVV10. Any one molecule's loss can relieve that, so a fast loss may only thin the layer."]}}, "loss_by_H₂O": {"equation": "C₃H₉Si* + H₂O → C₃H₁₀OSi + H*", "doubts": ["Some of these results are doubtful; see the notes after them."], "reaction_energy_with_the_by_product_in_the_gas_eV": {"rev-vdW-DF2": 0.29, "optB88-vdW": 0.51, "HSE06-D3(BJ)": 0.46, "ωB97M-V": 0.45}, "vibrations": "calculated", "log10_rate_per_molecule_per_second": {"rev-vdW-DF2": [-12.5, -9.8], "HSE06-D3(BJ)": [-14.0, -11.0, -9.0], "ωB97M-V": [-13.4, -10.5, -8.6]}, "notes_on_the_results": {"doubts": ["The layer is crowded, in that its weakest molecule gains 0.4 eV less than a lone one in r²SCAN+rVV10. Any one molecule's loss can relieve that, so a fast loss may only thin the layer."]}}}}, "precursor_on_a_full_layer": {"SiO₂": {"note": "These take the layer as given, though r²SCAN+rVV10 doesn't show it to stay at 350 °C.", "cell": "1.45 nm², with 149 atoms in the slab and its layer, 1×1 k-points and a cutoff of 540 eV", "whole_molecule": {"held_by": "hydrogen bonding of its O to the face's H", "shortest_distances_Å": {"its O to the face's H": 2.06}, "height_of_its_Si_above_the_undisturbed_layer's_highest_heavy_atom_Å": 0.3, "bader_charge_of_the_bound_molecule_e": -0.03, "binding_energy_eV": {"r²SCAN+rVV10": -0.79, "rev-vdW-DF2": -0.6, "optB88-vdW": -0.97, "HSE06-D3(BJ)": -0.77, "ωB97M-V": -0.87, "spread": "0.37 eV (47%)"}, "vibrations": "estimated", "desorption": {"log10_prefactor_per_second_at_250_C": 17.8, "log10_rate_constant_per_second": {"r²SCAN+rVV10": [9.7, 11.3, 12.3], "rev-vdW-DF2": [12.0, "at once", "at once"], "optB88-vdW": [7.5, 9.5, 10.8], "HSE06-D3(BJ)": [9.9, 11.5, 12.5], "ωB97M-V": [8.7, 10.5, 11.6], "spread": [4.5, null, null]}}}, "other_reactions": [{"equation": "O–H* + Si(NCO)₄ → O–Si(NCO)₃* + HNCO"}]}}, "precursor_on_a_layer_with_one_molecule_missing": {"Mo(110)": {"note": "These take the layer as given, though r²SCAN+rVV10 doesn't show it to stay at 150 or 250 or 350 °C.", "cell": "1.54 nm², with 130 atoms in the slab and its layer, 2×2 k-points and a cutoff of 540 eV", "doubts": ["Some of these results are doubtful; see the notes after them."], "not_searched": ["No further reaction was searched, since in the learned potential the precursor reacts freely with the face itself."], "whole_molecule": {"held_by": "bonding of its C to the face's Mo, bonding of its N to the face's Mo and bonding of its O to the face's Mo", "shortest_distances_Å": {"its C to the face's Mo": 2.04}, "height_of_its_Si_above_the_undisturbed_layer's_highest_heavy_atom_Å": -2.2, "bader_charge_of_the_bound_molecule_e": -3.71, "binding_energy_eV": {"r²SCAN+rVV10": -5.28, "rev-vdW-DF2": -4.77, "optB88-vdW": -4.64, "spread": "0.64 eV (12%)"}, "vibrations": "estimated", "desorption": {"log10_prefactor_per_second_at_250_C": 24.2, "log10_rate_constant_per_second": {"r²SCAN+rVV10": [-39.0, -26.9, -18.7], "rev-vdW-DF2": [-33.0, -22.0, -14.6], "optB88-vdW": [-31.5, -20.8, -13.6], "spread": [7.5, 6.1, 5.1]}}}, "notes_on_the_results": {"doubts": ["It counts as whole here, but has taken so much charge from the surface that it has all but reacted."]}}, "SiO₂": {"note": "These take the layer as given, though r²SCAN+rVV10 doesn't show it to stay at 350 °C.", "cell": "1.45 nm², with 137 atoms in the slab and its layer, 1×1 k-points and a cutoff of 540 eV", "whole_molecule": {"held_by": "hydrogen bonding of its O to the face's H", "shortest_distances_Å": {"its O to the face's H": 1.93}, "height_of_its_Si_above_the_undisturbed_layer's_highest_heavy_atom_Å": 0.3, "bader_charge_of_the_bound_molecule_e": -0.03, "binding_energy_eV": {"r²SCAN+rVV10": -0.92, "rev-vdW-DF2": -0.74, "optB88-vdW": -1.1, "HSE06-D3(BJ)": -0.92, "ωB97M-V": -0.97, "spread": "0.36 eV (39%)"}, "vibrations": "estimated", "desorption": {"log10_prefactor_per_second_at_250_C": 17.8, "log10_rate_constant_per_second": {"r²SCAN+rVV10": [8.2, 10.0, 11.3], "rev-vdW-DF2": [10.3, 11.8, 12.7], "optB88-vdW": [6.0, 8.3, 9.8], "HSE06-D3(BJ)": [8.1, 10.0, 11.2], "ωB97M-V": [7.5, 9.5, 10.8], "spread": [4.3, 3.5, 2.9]}}}, "fastest_reaction_by_r²SCAN+rVV10_at_250_C": {"equation": "O–H* + Si(NCO)₄ → O–Si(NCO)₃* + HNCO", "sort": "exchange of its NCO with the face's O–H", "lengths_at_its_top_Å": {"O–H, parting": 1.21, "Si–N, parting": 1.94, "H–N, forming": 1.29, "Si–O, forming": 1.79}, "reaction_energy_with_the_by_product_in_the_gas_eV": {"r²SCAN+rVV10": -0.44, "rev-vdW-DF2": -0.27, "optB88-vdW": -0.53, "HSE06-D3(BJ)": -0.43, "ωB97M-V": -0.51, "spread": "0.26 eV (59%)"}, "desorption_barrier_of_the_by_product_eV": {"r²SCAN+rVV10": 0.48, "rev-vdW-DF2": 0.39, "optB88-vdW": 0.51, "HSE06-D3(BJ)": 0.43, "ωB97M-V": 0.46, "spread": "0.12 eV (25%)"}, "vibrations": "calculated and estimated", "log10_prefactor_per_second_at_250_C": 11.1}, "other_reactions": [{"equation": "O–[C₃H₉Si]* + Si(NCO)₄ → O–Si(NCO)₃* + [C₃H₉Si]NCO, where the inhibitor's group is in square brackets", "r²SCAN+rVV10": {"reaction_energy_with_the_by_product_in_the_gas_eV": -0.17}}]}}, "comparison": {"about": "These are calculated steps on ideal slabs, and no forecast of whether or where a film grows, even where the methods agree. A rule that we built on such steps called 22 of 50 published cases of selective deposition rightly (44%), where always saying “no selectivity” gets 25. What follows comes from the same states as the rates above. The precursor's uptake is how often an empty site gains it for at least a second. Where the bound molecule stays that long, every collision is assumed to count, less any that a calculated saddle before that state turns back. Otherwise it's the collisions times the chance of its likeliest reaction that leaves its central atom there. It has a range where a product can fall back or carry that atom off, or where the whole molecule, if it ignored its neighbours, would fill most sites but leaves within a second, as the further step that uses that state up takes a second or no time. Where r²SCAN+rVV10 has a by-product leave within that second, its calculated exit is the further step, and gives no range. By our own criterion the inhibitor stays where a lone molecule takes the layer's form within 100 s at 100 Pa, and then can't return to the gas within a second. A form that loses an H to a metal, or an acidic one to a bare metallic nitride's N or a metal's adsorbed O (whose hop to the metal is assumed), stays instead unless it's over 0.2 eV uphill in free energy, with that H adsorbed or gone as H₂ at 0.1 Pa, and always where we lack the H's energy. The layer is then taken to be complete, unless heat removes one of its molecules, or takes one over the top of a scission on a metal (other than a β hydrogen's), within a second, which may only thin it, and the precursor then has no rate. Nor has it where a form that wouldn't last crosses such a top, or loses one of two fragments other than H, sooner than it returns to the gas. Otherwise, where no form stays the surface is taken to be clean, though a few molecules may still break there, and where only another form does, whose layer wasn't calculated, the precursor has no rate. A layer is full by our own cut-off on what a further molecule gains, and a missing molecule's site is as it was before the inhibitor came. Further bonds, cross-links and reactions of a molecule's leftover ligands are left out, and only a few sorts of loss were searched. A form that has given off a by-product is assumed not to return, though on a hydroxylated oxide it might, by taking a neighbouring OH's proton.", "the_inhibitor's_fate": {"Mo(110)": {"note": "These leave out a possible way of decomposing, which wasn't searched.", "r²SCAN+rVV10": ["thins or decomposes", "thins or decomposes", "thins or decomposes"], "rev-vdW-DF2": ["thins or decomposes", "thins or decomposes", "thins or decomposes"], "optB88-vdW": ["thins or decomposes", "thins or decomposes", "thins or decomposes"]}, "SiO₂": {"r²SCAN+rVV10": ["stays", "stays", "is thinned by heat"], "rev-vdW-DF2": ["stays", "stays", "is thinned by heat"], "optB88-vdW": ["stays", "stays", "is thinned by heat"], "HSE06-D3(BJ)": ["stays", "stays", "is thinned by heat"], "ωB97M-V": ["stays", "stays", "is thinned by heat"]}}, "log10_of_the_precursor's_uptake_on_Mo(110)_over_that_on_SiO₂": {"without the inhibitor": {"r²SCAN+rVV10": [9.9, 9.5, 9.2], "rev-vdW-DF2": [11.0, 10.4, 10.0], "optB88-vdW": [9.3, 9.1, 8.8], "spread": [1.7, 1.3, 1.2]}}, "at_250_C": {"the inhibitor": "By r²SCAN+rVV10, on Mo(110) the inhibitor thins or decomposes, and on SiO₂ it stays. On Mo(110) heat breaks up a better-held molecule of the layer in very roughly 10^-10 s (C₅H₁₄NSi* → CH₂* + C₄H₁₂NSi*, -0.3 eV), though its fragments may rejoin. What that leaves can differ from the calculated gap. On Mo(110) H₂O removes a better-held molecule of the layer in about 10^-1 s (C₅H₁₄NSi* + H₂O → SiMe₃(NMe₂) + OH*, +0.4 eV), which may only thin it, as it's crowded. What that leaves can differ from the calculated gap. On SiO₂ the inhibitor's own barrier is rough, as its top is no saddle. On SiO₂ heat removes a better-held molecule of the layer in very roughly 10^1 s (C₃H₉OSi* + H* → C₃H₁₀OSi, +2.2 eV), but that uses up the acidic H, and so only thins it. What that leaves can differ from the calculated gap. On SiO₂ one more molecule would still lower the free energy, by about 0.5 eV. On SiO₂ our full layer is denser than most measured trimethylsilyl layers on silica, so a real one may block far less. The film's own surface is like SiO₂, so in this model further doses of the inhibitor would fare on the film as they do there.", "without the inhibitor": "By r²SCAN+rVV10, on Mo(110) the precursor binds by 5.2 eV and stays, and is assumed to be taken up at every collision, which is an upper limit, as any barrier on its way in is left out. On SiO₂ the precursor is taken up by reacting (O–H* + Si(NCO)₄ → O–Si(NCO)₃* + HNCO), at about 10^-5 s⁻¹. Its calculated uptake is at least tenfold faster on Mo(110) by all 3 methods."}}, "run_times": {"about": "Measured hours of all the calculations that this pair draws on, most of which other records share. A card is a GPU.", "programs": ["dft", "dft", "PET-MAD-S 1.6.0", "simple-dftd3 1.7"], "r²SCAN+rVV10": {"core_hours": 1646.64}, "rev-vdW-DF2": {"core_hours": 163.57}, "optB88-vdW": {"core_hours": 177.56}, "HSE06-D3(BJ)": {"core_hours": 27.49, "card_hours": 0.13}, "ωB97M-V": {"core_hours": 201.04, "card_hours": 0.24}, "searches, and other runs": {"core_hours": 490.66, "card_hours": 0.19}}}